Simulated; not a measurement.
{"formula": "TiAg", "space_group": "P4/nmm", "property": "relaxed structure and ground state", "method": {"name": "revPBE", "program": "dft", "in_general": "The crystal is relaxed with density functional theory in a plane-wave PAW code, using revPBE, a GGA functional, with spin. DFT starts from a learned potential's guess (PET-MAD or PET-OMat) where that lies near the starting structure, and from the starting structure too where the guess goes far. A few collinear magnetic orders are tried wherever a moment survives, and the relaxation keeps the starting symmetry unless such an order lowers it. All this is at 0 K, for perfectly ordered crystals, without zero-point energy, spin–orbit coupling, a Hubbard U or long-range dispersion forces."}, "structure": {"origin_choice": 2, "cell": {"a": 2.942, "c": 8.288}, "sites": [["Ti", "2c", 0.25, 0.25, 0.1141], ["Ag", "2c", 0.25, 0.25, 0.6296]], "relaxed_in": "revPBE", "starting_structure": "a calculated one from the Materials Project", "before_relaxation": {"space_group": "P4/nmm", "origin_choice": 2, "cell": {"a": 2.904, "c": 8.133}, "sites": [["Ti", "2c", 0.25, 0.25, 0.1165], ["Ag", "2c", 0.25, 0.25, 0.6267]]}}, "values": {"volume_Å3_per_atom": 17.94, "density_g_per_cm3": 7.21, "formation_energy_eV_per_atom": -0.066, "band_gap_eV": 0.0, "magnetic_order": "none"}, "notes_on_the_results": {"notes": ["Relaxed TiAg: space group P4/nmm, 4 atoms in the primitive cell, 17.94 Å³ per atom, 7.21 g/cm³", "Neighbours: Ti has 8 Ti (4 at 2.81 and 4 at 2.94 Å) and 4 Ag at 2.97 Å [cuboctahedron]. Ag has 8 Ag (4 at 2.94 and 4 at 2.99 Å) and 4 Ti at 2.97 Å [cuboctahedron].", "Formation energy: −0.066 eV per atom, from hcp Ti (space group P6_3/mmc) and fcc Ag (space group Fm-3m).", "Magnetism: no moments. No lower state came from starting with parallel spins.", "Band gap (revPBE): none, so it is a metal. The density of states at the Fermi level, averaged over about 0.1 eV, is 0.41 per eV per atom."]}, "run_times": {"this_calculation": ["revPBE single point, 4 runs (4 atoms): from 4 s (128 k-points, spin-polarised) to 7 s (432 k-points, spin-polarised, light settings) on 4 vCPUs (AMD EPYC), summing to 20 s.", "revPBE relaxation, 2 runs (4 atoms): 9 s (588 k-points, 7 steps) and 18 s (2,890 k-points, 6 steps) on 4 vCPUs (AMD EPYC).", "revPBE single point with band energies (4 atoms, 588 k-points, bands at 288 k-points): 8 s on 4 vCPUs (AMD EPYC).", "Together these used 3.7 vCPU-minutes."]}}